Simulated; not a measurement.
{"formula": "ScIn(PO4)2", "space_group": "I-4m2", "property": "surface energy and band edges", "of": {"face": "(1 0 0)", "termination": "2 O, with ScInP2O4 at 1.19 Å beneath it as cut"}, "method": {"name": "r²SCAN on a slab, with HSE06 for the band edges that are marked so", "program": "dft", "known_error": "In our tests on ten faces, ionisation energies were on average 0.4 eV off in HSE06 and 0.8 in r²SCAN, and up to 1.1 and 1.7 too low (MgO), and seven faces' affinities 0.3 and 0.4 eV off on average, and up to 0.9 and 1.2; the surface energy is untested."}, "notes": ["The band edges are the crystal's own, and leave out the face's states in the gap.", "The cut breaks 5.1 In–O (2.20 Å) and 5.1 Sc–O (2.18 Å) bonds per nm², for the two new faces together.", "The slab is bare and stoichiometric. A learned potential (PET-OMat) chose its cut and starting positions, from which r²SCAN relaxed it, with its middle held. A reconstruction may have been missed.", "The remaining notes are on the crystal's structure and ground state.", "The gap in r²SCAN is typically 20 to 30% too narrow, by our tests."], "structure": {"cell": {"a": 6.642, "c": 5.847}, "sites": [["Sc", "2a", 0, 0, 0], ["In", "2c", 0, 0.5, 0.25], ["P", "2b", 0, 0, 0.5], ["P", "2d", 0, 0.5, 0.75], ["O", "8i", 0.177, 0, 0.6698], ["O", "8i", 0.319, 0, 0.0848]], "relaxed_in": "r²SCAN", "starting_structure": "a calculated one, made by putting other elements into a structure from the Materials Project or the Crystallography Open Database and relaxing it with the learned potential PET-OMat", "slab": {"atoms": 72, "thickness_A": 19.9, "surface_cell": {"a": 5.85, "b": 6.64, "gamma": 90.0}}}, "values": {"surface_energy_J_per_m2": 0.7, "ionisation_energy_eV": 8.32, "electron_affinity_eV": 3.54, "ionisation_energy_hse06_eV": 9.19, "electron_affinity_hse06_eV": 3.24, "gap_at_face_eV": 4.27, "filled_surface_states_above_valence_top_eV": 0.34, "empty_surface_states_below_conduction_bottom_eV": 0.17, "tensile_surface_stress_averaged_over_directions_N_per_m": 2.0, "outer_atoms_move_out_from_slab_middle_A": {"O": -0.01}}, "ground_state": {"method": "r²SCAN", "program": "dft", "energy_above_hull_meV_per_atom": 17, "magnetic_order": "none"}, "run_times": {"this_property": ["The learned potential PET-OMat, first guess at the structure, which DFT may not use (12 atoms): 10 s on 4 vCPUs (AMD EPYC).", "The learned potential PET-OMat, screening and relaxations of candidate slabs, 3 runs (at most 128 atoms): from 2.9 min (1 face) to 9.1 min (13 faces) on 16 vCPUs (AMD EPYC), summing to 18 min.", "r²SCAN relaxation in a fixed cell, 6 runs (cell with vacuum): from 15 s (36 atoms, 9 k-points, 5 steps) to 62 s (96 atoms, 6 k-points, 6 steps) on 16 vCPUs (AMD EPYC), summing to 2.9 min.", "r²SCAN single point, 8 runs (cell with vacuum): from 19 s (48 atoms, 16 k-points) to 45 s (96 atoms, 8 k-points) on 16 vCPUs (AMD EPYC), summing to 3.8 min.", "r²SCAN single point, 6 runs: from 9 s (12 atoms, 128 k-points) to 42 s (36 atoms, 16 k-points, cell with vacuum) on 4 vCPUs (AMD EPYC), summing to 2.1 min.", "r²SCAN single point with band energies, 3 runs (cell with vacuum): from 47 s (60 atoms, 16 k-points, bands at 38 k-points) to 1.9 min (96 atoms, 8 k-points, bands at 22 k-points) on 16 vCPUs (AMD EPYC), summing to 3.8 min.", "r²SCAN single point with band energies, 2 runs (12 atoms, bands at 1 k-point): 7 s (45 k-points) and 7 s (4×4×4 k-mesh) on 4 vCPUs (AMD EPYC).", "HSE06 single point with band energies (12 atoms, 45 k-points, bands at 4 k-points): 12 s on 16 vCPUs (AMD EPYC).", "HSE06 single point, 3 runs (cell with vacuum): from 34 s (36 atoms, 9 k-points) to 1.9 min (60 atoms, 6 k-points) on 16 vCPUs (AMD EPYC), summing to 3.3 min.", "Together these used 8.6 vCPU-hours.", "These runs were for 3 cuts of its faces together."]}}